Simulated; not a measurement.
{"formula": "TiW3N4", "space_group": "Pm-3m", "property": "core-level shift in X-ray photoemission", "of": {"line": "N 1s", "reference": "TiN, in space group 225"}, "method": {"name": "r²SCAN without spin–orbit coupling, with a core electron lifted to the Fermi level on one atom in a supercell of 64 atoms, and the valence electrons relaxed (ΔSCF). Our own script subtracts the reference crystal's result", "program": "VASP 6.6.1", "known_error": "In our tests on 43 lines of metals it missed the measured shifts by 0.3 eV on average, and Pd's and Pt's in intermetallics were about 0.6 too high."}, "notes": ["The sites of N are numbered as the structure lists them, and a value without a site is the mean over its atoms.", "A positive shift is a higher binding energy than the reference's. The initial-state part is from the level's depth in the ground state, and the screening part is positive where the hole is screened less well than in the reference. Satellites, vibrations and surfaces are left out.", "The level's depth is from the crystal's own cell, and the screening part from two runs of the supercell with the same settings, with the hole and without. There the hole's atom is a species of its own, and the others may have softer PAW files.", "The reference was calculated at its measured structure."], "structure": {"cell": {"a": 4.305}, "sites": [["Ti", "1a", 0, 0, 0], ["W", "3c", 0, 0.5, 0.5], ["N", "1b", 0.5, 0.5, 0.5], ["N", "3d", 0.5, 0, 0]], "relaxed_in": "r²SCAN", "starting_structure": "an ordered model of a disordered alloy, made by putting other elements into a structure from the Materials Project or the Crystallography Open Database and relaxing it with the learned potential PET-OMat"}, "values": {"binding_energy_from_the_fermi_level_eV": 398.25, "binding_energy_shift_eV": 1.08, "initial_state_part_eV": 1.26, "screening_part_eV": -0.18, "binding_energy_from_the_fermi_level_by_site_eV": {"N1": 398.55, "N2": 398.15}, "binding_energy_shift_by_site_eV": {"N1": 1.38, "N2": 0.98}, "initial_state_part_by_site_eV": {"N1": 1.58, "N2": 1.15}, "screening_part_by_site_eV": {"N1": -0.21, "N2": -0.17}, "counted_from": "the Fermi level", "reference_counted_from": "the Fermi level"}, "ground_state": {"method": "r²SCAN", "program": "our DFT code", "energy_above_hull_meV_per_atom": 534, "magnetic_order": "none"}, "run_times": {"this_property": ["VASP, r²SCAN ground state with its core levels, 2 runs: 46 s (2 atoms, 22×22×22 k-mesh) and 57 s (8 atoms, 1,024 k-points) on 16 vCPUs (AMD EPYC).", "VASP, r²SCAN ΔSCF core-level binding energy from a ground state and a core-hole run, 3 runs: from 6.1 min (54 atoms, 4×4×4 k-mesh) to 17 min (64 atoms, 54 k-points) on 16 vCPUs, summing to 34 min.", "Together these used 9.4 vCPU-hours.", "Its runs, timed or not, include those on its reference."]}}